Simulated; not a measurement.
{"formula": "Rh7Ga", "space_group": "Fm-3m", "property": "electric field gradients and quadrupole couplings", "method": {"name": "r²SCAN", "program": "dft", "known_error": "In our tests on 74 crystals, 83 quadrupole couplings of various elements lay typically 10% from the measured ones, and within 25% four times in five, though small ones can be far off."}, "notes": ["The gradients are for atoms at rest. Vzz is the tensor's principal value of largest size. A site's number counts its element's sites in the structure's order."], "values": {"sites": {"Rh1": {"Vzz_1e21_V_per_m2": 0.0}, "Rh2": {"Vzz_1e21_V_per_m2": 5.22, "asymmetry": 0.52, "Vzz_axis": "along ⟨110⟩ (towards a neighbouring Rh)"}, "Ga": {"Vzz_1e21_V_per_m2": 0.0}}}, "structure": {"cell": {"a": 7.6}, "sites": [["Rh", "4a", 0, 0, 0], ["Rh", "24d", 0, 0.25, 0.25], ["Ga", "4b", 0.5, 0.5, 0.5]], "relaxed_in": "r²SCAN", "starting_structure": "a calculated one from the Alexandria database"}, "ground_state": {"method": "r²SCAN", "program": "dft", "energy_above_hull_meV_per_atom": 2, "magnetic_order": "none"}, "notes_on_the_results": {"notes": ["By Löwdin's projections, Rh2's d orbitals hold 8.20 electrons, and dxy + dx²−y² − (dxz + dyz)/2 − dz² is +0.13, with z along the axis of Vzz. These counts move charge from anions to cations, so they compare only between sites with like neighbours, and to about 0.03 electron. A positive imbalance makes Vzz more positive, but uneven p orbitals, which aren't counted, often outweigh it."]}, "run_times": {"this_property": ["r²SCAN single point with electric field gradients, 2 runs (8 atoms): 14 s (12×12×12 k-mesh) and 23 s (15×15×15 k-mesh) on 4 vCPUs (AMD EPYC).", "r²SCAN single point (8 atoms, 9×9×9 k-mesh): 10 s on 4 vCPUs (AMD EPYC).", "Together these used 3.1 vCPU-minutes."]}}